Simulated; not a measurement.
{"formula": "CoMnO4", "space_group": "P2/m", "property": "magnetic ordering temperature, exchange couplings and magnons", "method": {"name": "r²SCAN+U+rVV10 (U = 2.3 eV on Co and 1.7 eV on Mn) fit to collinear orders' energies, with a classical Monte Carlo", "program": "The DFT code and UppASD 6.0.2", "known_error": "On oxides and fluorides with a U it was mostly too low, and came within a quarter of the measured ordering temperature for 7 of 9 in our first test but only 1 of 11 in a second, where it gave 0.1 to 2 times the measured one, and it was far too high for a ferromagnetic iodide."}, "notes": ["These values belong to the calculated collinear order, which may well not be the real one, and another order would have others.", "The couplings are from the energies of collinear orders, with the relaxed crystal held. 30 runs were made, in cells of up to 24 atoms. The k-meshes have 36 to 144 points.", "The model leaves out anisotropy, which can hold a collinear order against a small gain.", "The Curie–Weiss temperature is much rougher than an ordering temperature, and can have the wrong sign where couplings compete.", "A coupling's neighbours are the number of such pairs that an atom of its first site has, on average.", "With a U the couplings and magnons may still be too strong. Classical spins order too low, which can hide that in the temperature.", "The remaining notes are on the crystal's structure and ground state.", "In our tests on oxides, the gap in r²SCAN with a U missed measured ones by 0.5 eV on average, and was about as often too wide as too narrow.", "r²SCAN+U+rVV10 can choose the wrong magnetic order, or give one to a crystal that really has none."], "caution": "Some of these results are doubtful; see the notes after them.", "values": {"curie_temperature_K": null, "mean_field_temperature_K": null, "curie_weiss_temperature_K": 52, "model_keeps_the_order": false, "magnon_bandwidth_meV": null, "mean_spins_with_what_they_induce_μB": {"Co": 1.0, "Mn": 3.0}, "chief_couplings": [{"pair": "Co–Mn", "distance_Å": 2.83, "neighbours": 4, "J_meV": 2.98}, {"pair": "Co–Co", "distance_Å": 2.85, "neighbours": 2, "J_meV": -5.94}, {"pair": "Co–Co", "distance_Å": 5.69, "neighbours": 2, "J_meV": -1.57}, {"pair": "Mn–Mn", "distance_Å": 2.85, "neighbours": 2, "J_meV": 6.89}, {"pair": "Mn–Mn", "distance_Å": 4.9, "neighbours": 2, "J_meV": 0.62}, {"pair": "Mn–Mn", "distance_Å": 5.66, "neighbours": 4, "J_meV": -1.62}]}, "structure": {"cell": {"a": 4.897, "b": 2.846, "c": 4.687, "beta": 110.27}, "sites": [["Co", "1a", 0, 0, 0], ["Mn", "1e", 0.5, 0.5, 0], ["O", "2m", 0.2595, 0, 0.7855], ["O", "2n", 0.2342, 0.5, 0.2134]], "relaxed_in": "r²SCAN+U+rVV10 (U = 2.3 eV on Co and 1.7 eV on Mn)", "starting_structure": "a calculated one from the Alexandria database"}, "ground_state": {"method": "r²SCAN+U+rVV10", "program": "dft", "energy_above_hull_meV_per_atom": 146, "magnetic_order": "ferromagnetic", "kind_of_order_is_decided_in_this_method": false}, "notes_on_the_results": {"notes": ["They are fitted to E = −Σ J e·e over pairs of unit vectors, so a positive J favours parallel spins. There are 16 couplings, out to 5.7 Å, which take in those of longer bonds. Of the couplings, 10 are too small to tell from none, and taken as none. The fit has no separate term for one bond within that reach, at 5.69 Å, so its coupling is either missing or taken in by others. The model lacks a coupling between spins two steps apart along a row of neighbours, at 5.7 Å. The fit misses the energies by 0.31 meV per spin, where those energies span 16 meV per spin. So large a misfit could hide weak couplings that matter, so the results are rough. One of the orders lies 2.4 meV per spin below the calculated order.", "All of one atom's couplings add up to: Co −3.09, Mn +20.5 meV.", "Cooled in UppASD, the model ends in a spiral or canted state, 2.7 meV per spin below this order. That gain is 38.5% of the cooled state's energy. In that state the Co–Mn pairs at 2.83 Å that are parallel in this order have a mean cosine of +0.06, and the Co–Co pairs at 2.85 Å that are parallel in this order have a mean cosine of −0.75.", "In a classical Monte Carlo (UppASD) the cooled state orders at 23 K, against 74 K in mean field. Since that state isn't the collinear order that was calculated, neither of its temperatures is given as a value. In one direction its order has next to no stiffness, since its layers or chains are hardly coupled or since couplings cancel, and a lone layer or chain of such spins never quite orders. So the Monte Carlo's figure is only an estimate: the temperature at which the order spreads across the finite sample that was simulated, or across one of its layers. Whether and where the real crystal orders would depend on its anisotropy and on quantum fluctuations, which are left out.", "With the same couplings, quantum spins that all had one S would have mean-field and Curie–Weiss temperatures (S + 1)/S times as large as these classical ones. But the model's moments differ in size, and if the real spins do too, no such factor holds.", "The remaining notes are on the crystal's structure and ground state.", "Another structure of this formula, one from the Materials Project in space group Cmmm, lies 53 meV per atom below the crystal.", "The magnetic order is undecided, since the lowest states are too close to rank with confidence.", "The gap depends on the order: in r²SCAN+U+rVV10 and on the same k-points, another state, with opposed spins and no net moment, has a gap that is 0.28 eV wider."]}, "run_times": {"this_property": ["r²SCAN+U+rVV10 single point, 16 runs (spin-polarised): from 7 s (12 atoms, 72 k-points) to 22 s (24 atoms, 36 k-points) on 16 vCPUs, summing to 3.0 min.", "r²SCAN+U+rVV10 single point, 14 runs (spin-polarised): from 10 s (6 atoms, 144 k-points) to 17 s (12 atoms, 72 k-points) on 4 vCPUs (AMD EPYC), summing to 3.3 min.", "UppASD, classical Heisenberg Monte Carlo temperature scan with the model's ground state (2 spins and 10 couplings per cell, supercells of some thousands of spins): 44 s on 16 vCPUs (AMD EPYC).", "Together these used 73 vCPU-minutes."]}}